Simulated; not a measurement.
{"formula": "YPdGe2", "space_group": "R-3m", "property": "Bader charges", "method": {"name": "r²SCAN, with Bader's analysis of the density", "program": "our DFT code", "known_error": "In our tests on over 100 crystals, our DFT code's and VASP's mean charges of an element differed by 0.01 e in the median, and by about 0.3 e at most, in perchlorates, where our DFT code's match a calculation with all the electrons."}, "notes": ["A Bader charge is not an oxidation state: in a salt it's usually smaller, and in an alloy it also counts how the atoms share the space.", "Our own script averages the atoms' charges, and gives any maximum of the density on a bond between two like atoms of a non-metal or metalloid to those atoms.", "Electrons between the atoms, as in an electride, count as an atom's unless the density has a maximum there."], "caution": "The crystal's structure or ground state is in some doubt; see the notes after the results.", "values": {"mean_charges_e": {"Y": 1.67, "Pd": -0.73, "Ge": -0.47}, "mean_basin_volumes_Å3": {"Y": 16.0, "Pd": 19.7, "Ge": 20.6}}, "structure": {"cell": {"a": 4.167, "c": 15.346}, "sites": [["Y", "3a", 0, 0, 0], ["Pd", "3b", 0, 0, 0.5], ["Ge", "6c", 0, 0, 0.223]], "relaxed_in": "r²SCAN", "starting_structure": "a calculated one from the Alexandria database"}, "ground_state": {"method": "r²SCAN", "program": "our DFT code", "energy_above_hull_meV_per_atom": 60, "magnetic_order": "none"}, "notes_on_the_results": {"notes": ["The remaining notes are on the crystal's structure and ground state.", "Another structure of this formula, one from the Materials Project in space group Immm, lies 53 meV per atom below the crystal."]}, "run_times": {"this_property": ["Our DFT code, r²SCAN single point with Bader charges (4 atoms, 3,125 k-points): 19 s on 4 vCPUs (AMD EPYC)."]}}